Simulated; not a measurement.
{"formula": "Cu2MgSiSeS3", "space_group": "Cm", "property": "point defect", "of": {"defect": "Se vacancy"}, "method": {"name": "HSE06 supercell at one k-point, with the atoms held where r²SCAN left them after a search in PBEsol, and corrected for its size", "program": "VASP 6.6.1, with our DFT code for the band gap and the permittivities, and pydefect 0.10.1 for the correction", "known_error": "Seven anion vacancies' levels were 0.5 eV from measured ones on average."}, "notes": ["Charges from +2 to −4 were calculated, in a supercell of 48 atoms whose images lie 10.1 Å apart. There, at one mean-value k-point, away from Γ, VASP relaxed 20 defect structures with PBEsol, and then, with r²SCAN, the best at each charge that the defect held. A relaxation stops, often at its first step in the second functional, once it is predicted to gain under 4 meV more in the first or 8 meV in the second, and that gain is counted. One that runs out of steps may have up to 50 meV left. The size correction (after Kumagai and Oba) uses a static permittivity of 8.4 to 8.6 by axis.", "VASP then ran HSE06 on six of the defect's structures and on the perfect cell, with the atoms held. Those are the states that were stable in r²SCAN or might become so, and the hybrid hasn't tested any other charge. The valence-band top is the perfect cell's highest level, moved by r²SCAN's step from its k-point to the true top, and the gap of 2.7 eV is HSE06's by our DFT code.", "Only the nearest neighbours are listed, so longer bonds may be left out.", "The remaining notes are on the crystal's structure and ground state.", "r²SCAN puts Cu's and Ag's filled d levels too high, so such a compound's gap is typically 0.6 to 1.1 eV too narrow, and can close."], "caution": "Some of these results are doubtful; see the notes after them.", "values": {"host_band_gap_eV": 2.69, "stable_charges": [2, 0, -1, -2], "transition_levels": [{"charges": "+2/0", "above_valence_band_eV": 0.48, "below_conduction_band_eV": 2.2}, {"charges": "0/-1", "above_valence_band_eV": 2.07, "below_conduction_band_eV": 0.62}, {"charges": "-1/-2", "above_valence_band_eV": 2.45, "below_conduction_band_eV": 0.24}]}, "structure": {"cell": {"a": 7.73, "b": 7.718, "c": 6.441, "beta": 126.28}, "sites": [["Cu", "4b", 0, 0.236, 0], ["Mg", "2a", 0.4921, 0, 0.4727], ["Si", "2a", 0.9837, 0, 0.4826], ["Se", "2a", 0.3494, 0, 0.746], ["S", "2a", 0.8867, 0, 0.7336], ["S", "4b", 0.3639, 0.2769, 0.234]], "relaxed_in": "r²SCAN", "starting_structure": "a calculated one from the Open Quantum Materials Database"}, "ground_state": {"method": "r²SCAN", "program": "our DFT code", "energy_above_hull_meV_per_atom": 15, "magnetic_order": "none"}, "notes_on_the_results": {"notes": ["As the Fermi level rises through the gap, the defect's charge goes from +2 to 0, then −1, then −2. (+2/0) lies 0.48 eV above the valence-band top and 2.20 eV below the conduction-band bottom. It takes more than one electron at once (negative U), and there the charge +1 lies 0.33 eV higher. (0/−1) lies 2.07 eV above the valence-band top and 0.62 eV below the conduction-band bottom. (−1/−2) lies 2.45 eV above the valence-band top and 0.24 eV below the conduction-band bottom.", "Counting from the valence-band top, the study from r²SCAN's energies, in the same gap, has (+2/0) at 0.56 eV; (0/−1) at 2.01 eV; (−1/−2) at 2.46 eV.", "At a charge of +2, its nearest Si (at first 2.28 Å away) moves about 0.9 Å outwards, its 2 nearest Cu (at first 2.44 Å away) move about 0.5 Å outwards, and its nearest Mg (at first 2.57 Å away) moves about 0.95 Å outwards. At a charge of 0, its nearest Si (at first 2.28 Å away) moves about 0.35 Å inwards, its 2 nearest Cu (at first 2.44 Å away) move about 0.45 Å outwards, and its nearest Mg (at first 2.57 Å away) moves about 0.5 Å inwards. At a charge of −1, with one unpaired electron and 56% of the atoms' spin on two Cu and one Si, one Cu atom nearby moves 1.6 Å towards the site, and then has 1 Si at 2.34 Å, 1 Cu at 2.54 Å, 1 Mg at 2.66 Å and 1 S at 2.83 Å. At a charge of −2, one Mg atom nearby moves 1.1 Å towards the site, and then has 3 S at 2.73 to 3.01 Å, 2 Cu at 2.77 Å and 1 Si at 2.79 Å.", "At a charge of −4 at least one starting structure didn't settle, or rearranged the whole cell, and is left out. That near the conduction-band bottom, and at so high a charge, (−1/−2) may not lie in the gap at all, given the error of the correction for the cell's size.", "HSE06 often makes so wide a gap too narrow, by a few tenths of an eV or, in the widest, by over 2 eV, so levels may lie further from one edge or both than is given, and one just inside the true gap may be missed."]}, "run_times": {"this_property": ["Our DFT code, r²SCAN single point (8 atoms, 60 k-points): 10 s on 4 vCPUs (AMD EPYC).", "Our DFT code, HSE06 single point with band energies (8 atoms, 60 k-points, bands at 3 k-points): 53 s on 16 vCPUs (AMD EPYC).", "Our DFT code, r²SCAN single point with band energies (8 atoms, 128 k-points, bands at 4 k-points): 16 s on 4 vCPUs (AMD EPYC).", "Our DFT code, r²SCAN DFPT Γ-point phonons, permittivity and Born charges with their ground state (8 atoms, 100 k-points, further k-points of its own for the field's response): 38 s on 16 vCPUs (AMD EPYC).", "pydefect, finite-size charge corrections, 28 runs: 2 to 3 s each on 4 vCPUs (AMD EPYC), summing to 61 s.", "Its runs, timed or not, include those on the perfect crystal, and the semilocal search for the defect's structures."]}}